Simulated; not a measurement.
{"fragment": "Ta(NH)Cl", "formula": "TaHNCl", "face": "ε-TaN(10-11)", "about": "Part of a network of reactions for the thermal atomic layer deposition of TaN on itself. The slab was cut from the crystal at rev-vdW-DF2's lattice (a = 5.210, c = 2.913 Å), and is 9.2 Å thick, with its lowest 58% of atoms held and N outermost. In rev-vdW-DF2 it had the lowest surface energy of 12 endings with the film's own formula, of 4 low-index faces that aren't polar, each in its smallest cell. In rev-vdW-DF2's tests of this slab with Cl, CO and an adatom, a finer k-mesh than the energies' moved an energy of adsorption by up to 0.02 eV (0.7%), a wider cell (where the site was the same) by 0.006 eV (0.3%), and more held layers by 0.03 eV (1.1%), where the percentages are of those energies' mean size. Vibrations are taken on a rigid slab, so by the reduced mass the stretch of a bond to one of its N, other than H's, can be a quarter or more too low. The film is taken to be this form of the crystal, though it may grow in another, or be amorphous.", "method": "Plane-wave PAW DFT. rev-vdW-DF2 made the structures and vibrations, from starts that learned potentials proposed, and r²SCAN+rVV10, optB88-vdW and RPBE are single points on those structures. optB88-vdW is close kin to rev-vdW-DF2, so their agreement shows little, and RPBE has no dispersion, so it binds large fragments too weakly. A star marks what is adsorbed. Each fragment is alone in its cell on a clean face, where a film that grows is crowded and rough. Energies are electronic, with no zero-point energy unless they say so. The slab is Ta48N48, with its lowest 56 atoms held, in a cell of 1.12 nm² by 25 Å, with a dipole correction. Its k-mesh is 2×2 shifted for structures and 3×3 shifted for energies, which are extrapolated from a Gaussian smearing of 0.2 eV. Each energy had a search for lower electronic states. rev-vdW-DF2's also tested for a magnet, and the other methods have spin only where it found one. Free molecules and solids were relaxed in rev-vdW-DF2 too, in cells and meshes of their own, and each method has one cutoff for them and the slab. Atoms count as bonded within 1.22 times the sum of their covalent radii plus 0.1 Å, and hollows of different stacking aren't told apart. Wavenumbers are with the slab held still, so by the reduced mass the stretch of a bond to one of its atoms is too low, by up to about half where that atom is much the lighter.", "search": "The learned potential PET-MAD relaxed 112 starts, which were made by docking it at random sites. It then tried 64 changes to the lowest. Another learned potential relaxed 144 more starts. DFT relaxed 5 of the proposed structures.", "known_errors": ["Against 9 binding energies of H, O and small molecules on Ru, Rh and Ir, derived from measurements, the mean absolute error was 0.33 eV (29% of the mean size) in rev-vdW-DF2, 0.49 (43%) in r²SCAN+rVV10, 0.33 (29%) in optB88-vdW and 0.29 (25%) in RPBE. In rev-vdW-DF2, all of them were too strong. RPBE's error is mostly that of NH₃ and two alkanes, which it binds too weakly or not at all. In rev-vdW-DF2, 7 differences between them of over 0.2 eV (0.61 on average) were 25% off, and 100% had the right sign. So rev-vdW-DF2 missed our pass mark (0.2 eV and 25%, with differences under 50% off and 85% right in sign). Trends between faces are barely tested. No measured case had a halogen, a precursor or a large ligand, or was on Mo or a compound.", "In all 26 whole reactions that were checked against tabulated enthalpies (of metal halides, carbonyls and RuO₄), all four methods put the way from the gaseous precursor to the film too far uphill, by a mean 1.6 to 1.9 eV a molecule (47% to 57% of the mean size). Their spread doesn't show this error, and how it's shared among the steps is unknown.", "A random 75 early fragments were searched again, about three times as hard and from another seed. In rev-vdW-DF2 that found a state over 0.1 eV lower (3% of a mean formation energy) in 6 of them, by at most 0.8 eV. The larger ones among them had had about 50 to 65 starts on PET-MAD, where later ones have 112."], "first_starts_that_became_something_else_on_PET-MAD": {"Ta(NH)* + Cl*": 2, "TaCl* + NH*": 1}, "formation_energy_eV": {"reaction": "Ta(solid) + HCl(g) + NH3(g) → Ta(NH)Cl* + 1.5 H2(g)", "rev-vdW-DF2": -3.3, "r²SCAN+rVV10": -3.52, "optB88-vdW": -3.53, "RPBE": -2.67, "range": "0.86 eV, 26% of their mean size (0.23 eV without RPBE)", "signs": "agree"}, "in_rev-vdW-DF2": {"bonded": "Ta to 1 N and 4 Ta; N to 2 Ta", "bonds_to_the_slab_Å": {"Ta1–N(s)": [2.06], "Ta1–Ta(s)": [2.78, 2.85, 3.23, 3.29], "N3–Ta(s)": [2.15, 2.3]}, "own_bonds_Å": {"Ta1–Cl2": 2.32, "Ta1–N3": 2.02, "N3–H4": 1.03}, "bader_charge_e": -0.33, "bader_charges_e": {"Ta1": 1.35, "Cl2": -0.6, "N3": -1.46, "H4": 0.38}, "work_function_eV": {"clean": 4.28, "with_it": 4.58}, "d_band_centre_of_the_bonded_atoms_when_clean_eV": 0.9, "largest_move_of_a_slab_atom_Å": 0.22, "wavenumbers_cm-1": "35 49 116 117 165 293 359 476 562 728 797 3330", "poses_and_their_eV_above_it_on_the_structures_mesh": [["Ta to 1 N and 4 Ta; N to 2 Ta", 0.0], ["Ta to 2 N and 4 Ta; N to 2 Ta", 0.15], ["Ta to 2 N and 4 Ta; N to 2 Ta", 0.27]], "structure_Å": "Ta1 0.00 0.00 1.28; Cl2 0.56 -0.36 3.50; N3 -1.38 1.44 0.91; H4 -2.05 1.78 1.62; Ta(s) 0.92 0.32 -1.33; Ta(s) -2.51 0.30 -0.74; Ta(s) -0.49 -2.17 -0.50; Ta(s) -0.39 2.76 -0.47; N(s) 1.27 -1.18 0.17"}, "run_times": ["a search for a fragment's poses with the learned potential PET-MAD (100 atoms): 489 s on 16 vCPUs (AMD EPYC).", "relaxations with a learned potential, and not DFT (100 atoms): 15 s on one shared H100.", "rev-vdW-DF2 relaxation of a slab, 6 runs (96 to 100 atoms): 72 to 742 s each on 16 vCPUs (AMD EPYC, Intel Xeon).", "rev-vdW-DF2 single point on a slab, with a search for lower electronic states, 3 runs (96 to 100 atoms): 51 to 1,028 s each on 16 vCPUs (AMD EPYC, Intel Xeon).", "r²SCAN+rVV10 single point on a slab, with a search for lower electronic states, 2 runs (96 to 100 atoms): 493 to 514 s each on 16 vCPUs (Intel Xeon).", "optB88-vdW single point on a slab, with a search for lower electronic states, 2 runs (96 to 100 atoms): 78 to 267 s each on 16 vCPUs (AMD EPYC, Intel Xeon).", "RPBE single point on a slab, with a search for lower electronic states, 2 runs (96 to 100 atoms): 79 to 153 s each on 16 vCPUs (AMD EPYC, Intel Xeon).", "rev-vdW-DF2 force constants of an adsorbate by finite differences in the DFT code (100 atoms): 533 s on 16 vCPUs (AMD EPYC)."]}